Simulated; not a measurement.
{"series": "Core levels after adsorption of GaCl3 on hydroxylated SiO₂", "what_changes": "its form and face", "about": "These values are gathered from the members' own records, and the series may have further members that aren't given here. A pair of members is compared in the methods that have both. The methods disagree on it if two put it in opposite orders, each by more than any stated margin, and it's otherwise too close to tell if one is within that margin. Signs are counted likewise. A percentage is null where the mean size is within the margin. Agreement between methods doesn't show that they're right.", "quantities": [{"quantity": "Ga 2p3/2 binding energy from the clean face's vacuum level, in eV", "methods_and_checks": ["Plane-wave PAW DFT in VASP 6.6.1, as the difference of total energies with and without a core hole, corrected on a surface for the hole's periodic images. Each functional takes the same structure, which r²SCAN+rVV10 in our DFT code relaxed, mostly from a learned potential's proposal. Each element's binding energies are tied to one measured line, so the functionals' agreement on their size shows little, and it's their changes between members that test them. The runs have a frozen core, and on our test molecules r²SCAN's 2p shifts of Al, Si, P and S were on average 6 to 7% larger than all-electron PySCF's, by up to 0.6 eV, and some metals' were off by as large a share or more. A small shift whose initial- and final-state parts nearly cancel can be off by a larger one. A member with unlike atoms of an element gives the sort that its note names. Unless the quantity names an element, that atom can be of another element from one member to the next, as the one that binds comes first. Outside metals each face has its own zero, its vacuum level, so a change of binding energy between faces includes that of their potentials, and spectra wouldn't show it as it stands. Members can differ in their site and coverage, and their own records have the known errors."], "members": [{"member": "α-quartz SiO₂(0001) with 9.7 geminal silanols per nm²", "note": "2p3/2 of Ga in GaCl3, bonded to 3 Cl, and to O of the surface; its sort is unchecked against measurements", "r²SCAN": 1124.42, "HSE06": 1124.5, "PBEsol": 1124.15}, {"member": "α-cristobalite SiO₂(101) with 4.9 single silanols per nm²", "note": "2p3/2 of Ga in GaCl3, bonded to 3 Cl, and to O of the surface; its sort is unchecked against measurements", "r²SCAN": 1124.6, "HSE06": 1124.68, "PBEsol": 1124.34}, {"member": "amorphous SiO₂ with 4.1 OH per nm²", "note": "2p3/2 of Ga in GaCl3, bonded to 3 Cl, and to O of the surface; its sort is unchecked against measurements", "r²SCAN": 1124.38, "HSE06": 1124.47, "PBEsol": 1124.12}], "agreement": {"margin": 0.1, "all methods": {"on_each_member's_sign": {"agree": 3, "disagree": 0}, "on_each_pair's_order": {"agree": 2, "disagree": 0, "too_close_to_tell": 1}}, "HSE06 against r²SCAN": {"on_each_member's_sign": {"agree": 3, "disagree": 0}, "on_each_pair's_order": {"agree": 2, "disagree": 0, "too_close_to_tell": 1}, "mean_difference": 0.0833, "mean_absolute_difference_as_percent_of_the_mean_size": 0.0, "mean_absolute_difference_in_changes_between_members_as_percent_of_their_mean_size": 4.5}, "PBEsol against r²SCAN": {"on_each_member's_sign": {"agree": 3, "disagree": 0}, "on_each_pair's_order": {"agree": 2, "disagree": 0, "too_close_to_tell": 1}, "mean_difference": -0.263, "mean_absolute_difference_as_percent_of_the_mean_size": 0.0, "mean_absolute_difference_in_changes_between_members_as_percent_of_their_mean_size": 4.5}}}, {"quantity": "Cl 2p3/2 binding energy from the clean face's vacuum level, in eV", "methods_and_checks": ["Plane-wave PAW DFT in VASP 6.6.1, as the difference of total energies with and without a core hole, corrected on a surface for the hole's periodic images. Each functional takes the same structure, which r²SCAN+rVV10 in our DFT code relaxed, mostly from a learned potential's proposal. Each element's binding energies are tied to one measured line, so the functionals' agreement on their size shows little, and it's their changes between members that test them. The runs have a frozen core, and on our test molecules r²SCAN's 2p shifts of Al, Si, P and S were on average 6 to 7% larger than all-electron PySCF's, by up to 0.6 eV, and some metals' were off by as large a share or more. A small shift whose initial- and final-state parts nearly cancel can be off by a larger one. A member with unlike atoms of an element gives the sort that its note names. Unless the quantity names an element, that atom can be of another element from one member to the next, as the one that binds comes first. Outside metals each face has its own zero, its vacuum level, so a change of binding energy between faces includes that of their potentials, and spectra wouldn't show it as it stands. Members can differ in their site and coverage, and their own records have the known errors."], "members": [{"member": "α-quartz SiO₂(0001) with 9.7 geminal silanols per nm²", "note": "2p3/2 of Cl in GaCl3, bonded to Ga; its sort is unchecked against measurements", "r²SCAN": 204.73, "HSE06": 204.72, "PBEsol": 204.72}, {"member": "α-cristobalite SiO₂(101) with 4.9 single silanols per nm²", "note": "2p3/2 of Cl in GaCl3, bonded to Ga; its sort is unchecked against measurements", "r²SCAN": 205.05, "HSE06": 205.05, "PBEsol": 205.06}, {"member": "amorphous SiO₂ with 4.1 OH per nm²", "note": "2p3/2 of Cl in GaCl3, bonded to Ga; its sort is unchecked against measurements", "r²SCAN": 204.68, "HSE06": 204.68, "PBEsol": 204.67}], "agreement": {"margin": 0.1, "all methods": {"on_each_member's_sign": {"agree": 3, "disagree": 0}, "on_each_pair's_order": {"agree": 2, "disagree": 0, "too_close_to_tell": 1}}, "HSE06 against r²SCAN": {"on_each_member's_sign": {"agree": 3, "disagree": 0}, "on_each_pair's_order": {"agree": 2, "disagree": 0, "too_close_to_tell": 1}, "mean_difference": -0.00333, "mean_absolute_difference_as_percent_of_the_mean_size": 0.0, "mean_absolute_difference_in_changes_between_members_as_percent_of_their_mean_size": 2.7}, "PBEsol against r²SCAN": {"on_each_member's_sign": {"agree": 3, "disagree": 0}, "on_each_pair's_order": {"agree": 2, "disagree": 0, "too_close_to_tell": 1}, "mean_difference": -0.00333, "mean_absolute_difference_as_percent_of_the_mean_size": 0.0, "mean_absolute_difference_in_changes_between_members_as_percent_of_their_mean_size": 5.4}}}, {"quantity": "shift from the substrate's own line, of a surface atom that the species has changed, in eV", "methods_and_checks": ["Plane-wave PAW DFT in VASP 6.6.1, as the difference of total energies with and without a core hole, corrected on a surface for the hole's periodic images. Each functional takes the same structure, which r²SCAN+rVV10 in our DFT code relaxed, mostly from a learned potential's proposal. Each element's binding energies are tied to one measured line, so the functionals' agreement on their size shows little, and it's their changes between members that test them. The runs have a frozen core, and on our test molecules r²SCAN's 2p shifts of Al, Si, P and S were on average 6 to 7% larger than all-electron PySCF's, by up to 0.6 eV, and some metals' were off by as large a share or more. A small shift whose initial- and final-state parts nearly cancel can be off by a larger one. A member with unlike atoms of an element gives the sort that its note names. Unless the quantity names an element, that atom can be of another element from one member to the next, as the one that binds comes first. Outside metals each face has its own zero, its vacuum level, so a change of binding energy between faces includes that of their potentials, and spectra wouldn't show it as it stands. Members can differ in their site and coverage, and their own records have the known errors."], "members": [{"member": "α-quartz SiO₂(0001) with 9.7 geminal silanols per nm²", "note": "1s of surface O bonded to H and Si, and to Ga of the species; its sort is unchecked against measurements", "r²SCAN": 0.98, "HSE06": 0.99, "PBEsol": 0.9}, {"member": "α-cristobalite SiO₂(101) with 4.9 single silanols per nm²", "note": "1s of surface O bonded to H and Si, and to Ga of the species; its sort is unchecked against measurements", "r²SCAN": 1.69, "HSE06": 1.71, "PBEsol": 1.6}, {"member": "amorphous SiO₂ with 4.1 OH per nm²", "note": "1s of surface O bonded to H and Si, and to Ga of the species; its sort is unchecked against measurements", "r²SCAN": 0.81, "HSE06": 0.85, "PBEsol": 0.78}], "agreement": {"margin": 0.1, "all methods": {"on_each_member's_sign": {"agree": 3, "disagree": 0}, "on_each_pair's_order": {"agree": 3, "disagree": 0}}, "HSE06 against r²SCAN": {"on_each_member's_sign": {"agree": 3, "disagree": 0}, "on_each_pair's_order": {"agree": 3, "disagree": 0}, "mean_difference": 0.0233, "mean_absolute_difference_as_percent_of_the_mean_size": 2.0, "mean_absolute_difference_in_changes_between_members_as_percent_of_their_mean_size": 3.4}, "PBEsol against r²SCAN": {"on_each_member's_sign": {"agree": 3, "disagree": 0}, "on_each_pair's_order": {"agree": 3, "disagree": 0}, "mean_difference": -0.0667, "mean_absolute_difference_as_percent_of_the_mean_size": 5.7, "mean_absolute_difference_in_changes_between_members_as_percent_of_their_mean_size": 6.8}}}]}